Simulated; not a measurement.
{"material": "amorphous La₀.₈Mg₀.₂O₁.₄ on 4H-SiC", "family": "amorphous insulators on GaN and silicon carbide", "design": {"channel": "4H-SiC", "host": "La", "guest": "Mg", "share": 0.2, "nitrogen": 0}, "what": "band alignment of amorphous La₀.₈Mg₀.₂O₁.₄ on 4H-SiC(0001)", "method": "The line-up is the mean of 10 stacks in r²SCAN, and the insulator's edges are the median of 6 vibrating cells in dielectric-dependent PBE0. All were quenched with the learned potential PET-MAD. The channel's edges are HSE06's, with spin–orbit coupling. The code is our DFT code, but for the channel's lattice and spin–orbit shift and the permittivity, which are VASP's. The interfaces are abrupt, with no interlayer. A stack has a gap if r²SCAN gives it over 0.3 eV at its one k-point. The others are averaged in, and the barriers are unsound if they are the majority. The optical permittivity is from r²SCAN in VASP.", "check_against_measurements": {"summary": "Barriers for holes were compared with 18 photoemission values from three groups, mostly of simple oxides on GaN. A change of insulator within one group's values was 0.63 eV off, against 1.03 eV for predicting no change, but among the metal oxides alone it was hardly better than predicting no change. Barriers for electrons failed the same check (1.6 eV off, no better than no change), and oxynitrides, the interface's own dipole and the other properties are unchecked.", "properties": {"barrier for holes": {"bar": "missed, with an error in a change of 0.63 eV, where 0.5 was allowed and predicting no change gives 1.03", "least_change_taken_as_resolved": "0.65 eV"}}, "failed": {"barrier for electrons": "an error in a change of 1.63 eV, against a bar of 0.50 and 1.60 for predicting no change"}}, "known_limit": "Against 12 measured cases on GaN and SiC, ten of this method's conduction edges were within about 0.8 eV, as often high as low. MgO's was about 3 eV too low, and that of an oxide of Al and Ti 1.5 eV too high. So a change in the barrier for electrons between insulators was no better than predicting none.", "caveats": ["By our own rule, a cell is partly crystallised if its cations' strongest Bragg peak is over half a perfect crystal's. Glassy ones have 0.15 to 0.4 of it, and some lie between.", "The hybrid's gaps of these glasses can miss those of real films by about 2 eV either way. Silica's is 9.9 eV against a measured 8.9 (Afanas'ev and Stesmans, 2000), and MgO's barriers on GaN are 2.3 eV for holes and 0.1 for electrons, against a measured 1.2 and 2.8 (Supardan and colleagues, 2019)."], "percent_of_stacks_with_a_gap": 100.0, "channel_gap_ev": 3.137, "values": {"electron_barrier_ev": 0.03, "hole_barrier_ev": 2.025, "insulator_gap_ev": 5.192, "density_g_cm3": 5.582, "optical_permittivity": 3.969}, "standard_errors_of_sampling": {"electron_barrier_ev": 0.175, "hole_barrier_ev": 0.173, "insulator_gap_ev": 0.051, "density_g_cm3": 0.07, "optical_permittivity": 0.057}, "partly_crystallised_but_counted_with_the_rest": {"stacks": "2 of 10", "cells_of_the_glass": "0 of 6"}, "definitions": "The barrier for holes is the channel's valence edge less the insulator's, and that for electrons is the insulator's conduction edge less the channel's. By our own rule, the glass's valence edge passes over one filled level for every 20 anions, which in oxides usually puts it 0.2 to 0.7 eV under the highest, and with nitrogen can put it further. Its conduction edge passes over up to as many empty levels that are spread over fewer than ten atoms.", "run_times": ["r²SCAN and HSE06 on the channel's crystal in our DFT code (8 atoms): 8 s on 16 vCPUs (Intel Xeon).", "melt, quench and vibrations of the glass with PET-MAD, 6 runs (96 atoms): 672 to 782 s each on 4 vCPUs (Intel Xeon).", "r²SCAN relaxation of the glass in our DFT code, 6 runs (96 atoms): 94 to 1,003 s each on 16 vCPUs (AMD EPYC).", "levels of the glass in our DFT code, once with HSE06 and twice with dielectric-dependent PBE0, 6 runs (96 atoms): 298 to 543 s each on 16 vCPUs (AMD EPYC, Intel Xeon).", "melt and quench of the insulator on the channel with PET-MAD, 10 runs (264 atoms): 1,046 to 1,795 s each on 16 vCPUs (AMD EPYC).", "r²SCAN relaxation of the stack in our DFT code, 10 runs (360 atoms): 270 to 713 s each on 16 vCPUs (AMD EPYC, Intel Xeon)."]}